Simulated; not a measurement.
{"formula": "CaAgO2", "space_group": "Cmme", "property": "Bader charges", "method": {"name": "r²SCAN, with Bader's analysis of the density", "program": "our DFT code", "known_error": "In our tests on over 100 crystals, our DFT code's and VASP's mean charges of an element differed by 0.01 e in the median, and by about 0.3 e at most, in perchlorates, where our DFT code's match a calculation with all the electrons."}, "notes": ["Sites are numbered by element in the order of the structure's list, and are given only where an element's atoms differ by 0.05 e or more.", "A Bader charge is not an oxidation state: in a salt it's usually smaller, and in an alloy it also counts how the atoms share the space.", "Our own script averages the atoms' charges, and gives any maximum of the density on a bond between two like atoms of a non-metal or metalloid to those atoms.", "Electrons between the atoms, as in an electride, count as an atom's unless the density has a maximum there."], "caution": "The crystal's structure or ground state is in some doubt; see the notes after the results.", "structure": {"cell": {"a": 6.842, "b": 9.106, "c": 3.406}, "sites": [["Ag", "4e", 0.25, 0.25, 0], ["Ca", "4d", 0, 0, 0.5], ["O", "4a", 0.25, 0, 0], ["O", "4g", 0, 0.25, 0.3654]], "relaxed_in": "r²SCAN", "starting_structure": "a calculated one from the Materials Project"}, "values": {"mean_charges_e": {"Ag": 0.83, "Ca": 1.57, "O": -1.2}, "charges_of_unlike_sites_e": {"O1": -1.26, "O2": -1.14}, "mean_basin_volumes_Å3": {"Ag": 15.8, "Ca": 11.4, "O": 13.0}}, "ground_state": {"method": "r²SCAN", "program": "our DFT code", "energy_above_hull_meV_per_atom": 6, "magnetic_order": "none"}, "notes_on_the_results": {"notes": ["The remaining notes are on the crystal's structure and ground state.", "The crystal lies 6 meV per atom above another structure of this formula, one built by analogy with a form of SrAgO₂, in space group C2/m.", "By the formula's charges, there are holes on its Ag or its anions, which r²SCAN may spread too far. So the real crystal may have moments or a gap, as most other salts with such holes do in our calculations."]}, "run_times": {"this_property": ["Our DFT code, r²SCAN single point with Bader charges (8 atoms, 864 k-points): 23 s on 4 vCPUs (AMD EPYC)."]}}